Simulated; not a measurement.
{"formula": "Nb3SiB", "space_group": "Cmcm", "property": "relaxed structure and formation energy", "method": {"name": "r²SCAN", "program": "dft", "known_error": "On alloys and other crystals with few anions or none in our tests, it missed measured formation enthalpies by 0.05 eV per atom and volumes by 1.5% on average. Its competing phases and elements may have used any of our builds. Put on one zero, their energies agreed within 0.13 meV per atom in nine of ten, but about one magnetic run in fifty ended in another state."}, "notes": ["A learned potential took the relaxation's first steps, and DFT finished it. No distortion of lower symmetry was looked for, except any that an order of spins or orbitals brings, so the crystal may be unstable against one.", "The hull is built from a list of measured and predicted phases of these elements, in the same method. Most of those were relaxed by a learned potential and then loosely by DFT, which in a few left the potential's cell as it was.", "In our tests the cohesive energies of 22 transition metals missed by 0.4 eV per atom on average, and a compound carries its elements' errors in proportion.", "The states at the Fermi level are averaged over about 0.1 eV.", "A label such as Nb1 counts that element's sites, in the structure's order.", "The formation energy is relative to bcc Nb, diamond Si and α-rhombohedral B.", "Our list of phases has no other structure of this formula, so none was compared."], "structure": {"cell": {"a": 3.399, "b": 10.356, "c": 8.471}, "sites": [["Nb", "4c", 0, 0.058, 0.25], ["Nb", "8f", 0, 0.3608, 0.0563], ["Si", "4c", 0, 0.7481, 0.25], ["B", "4a", 0, 0, 0]], "relaxed_in": "r²SCAN", "before_relaxation": {"source": "a calculated one from the Open Quantum Materials Database", "space_group": "Cmcm", "cell": {"a": 3.408, "b": 10.421, "c": 8.487}, "sites": [["Nb", "4c", 0, 0.0589, 0.25], ["Nb", "8f", 0, 0.3613, 0.0563], ["Si", "4c", 0, 0.7481, 0.25], ["B", "4a", 0, 0, 0]]}}, "values": {"formation_energy_eV_per_atom": -0.651, "energy_above_hull_meV_per_atom": 105, "cohesive_energy_eV_per_atom": 6.68, "band_gap_eV": 0.0, "states_at_fermi_level_per_eV_per_atom": 0.31, "unenhanced_sommerfeld_coefficient_mJ_per_K2_per_mol_of_atoms": 0.72, "density_g_per_cm3": 7.08, "volume_Å3_per_atom": 14.91, "magnetic_order": "none", "dimensions_of_bonding": 3, "is_polar": false, "nearest_neighbours_Å": {"Nb–B": 2.2, "Nb–Si": 2.6}, "neighbours": {"Nb1": "2 B at 2.20 Å (148° apart), 3 Si (2 at 2.60 and 1 at 3.21 Å) and 10 Nb (4 at 3.12, 4 at 3.21 and 2 at 3.40 Å)", "Nb2": "2 B at 2.28 Å (96° apart), 3 Si (2 at 2.63 and 1 at 2.83 Å) and 10 Nb at 3.01 to 3.40 Å", "Si": "9 Nb (8 at 2.60 to 2.83 and 1 at 3.21 Å)", "B": "6 Nb (2 at 2.20 and 4 at 2.28 Å) [BNb₆ octahedron, angles 84 to 96°]"}, "shortest_distances_of_other_pairs_Å": {"Si–Si": 3.4}, "lowest_mixture_of_other_formulas": [{"formula": "Nb5Si3", "space_group": "I4/mcm", "share_of_atoms": 0.4, "formation_energy_eV_per_atom": -0.738, "structure_is_from": "the Materials Project"}, {"formula": "Nb5SiB2", "space_group": "I4/mcm", "share_of_atoms": 0.4, "formation_energy_eV_per_atom": -0.727, "structure_is_from": "the Materials Project"}, {"formula": "NbB", "space_group": "Cmcm", "share_of_atoms": 0.2, "formation_energy_eV_per_atom": -0.851, "structure_is_from": "the Materials Project"}], "energy_above_that_mixture_meV_per_atom": 105}, "notes_on_the_results": {"notes": ["No lower state came from starting with parallel spins."]}, "run_times": {"relaxation_and_ground_state": ["The learned potential PET-MAD, first guess at the structure, which DFT may not use (10 atoms): 12 s on 4 vCPUs (AMD EPYC).", "r²SCAN single point, 5 runs (10 atoms): from 7 s (240 k-points, light settings) to 47 s (576 k-points) on 4 vCPUs (Intel Xeon), summing to 1.9 min.", "r²SCAN relaxation, 2 runs (10 atoms): 6 s (288 k-points, 6 steps) and 17 s (576 k-points, 4 steps) on 16 vCPUs.", "r²SCAN single point with band energies (10 atoms, 288 k-points, bands at 274 k-points): 6 s on 16 vCPUs (AMD EPYC).", "Together these used 16 vCPU-minutes."]}}